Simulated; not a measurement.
{"formula": "NdPO4", "space_group": "P6_222", "property": "Bader charges", "method": {"name": "r²SCAN, with Bader's analysis of the density", "program": "our DFT code", "known_error": "In our tests on ten compounds of lanthanides with 4f in the core, our DFT code's charge on the lanthanide was 0.03 to 0.08 e higher than VASP's, and no other element's differed by more."}, "notes": ["A Bader charge is not an oxidation state: in a salt it's usually smaller, and in an alloy it also counts how the atoms share the space.", "Our own script averages the atoms' charges, and gives any maximum of the density on a bond between two like atoms of a non-metal or metalloid to those atoms.", "The remaining notes are on the crystal's structure and ground state.", "A real form can lie above another if it is made at high pressure or temperature. DFT can also misrank two forms, as r²SCAN puts rutile above anatase, and hcp Co above bcc.", "Nd is calculated as trivalent, with its 4f electrons held in the core, so their moment and levels are left out. Its PAW file is pslibrary's, regenerated with an added f projector that was set by agreement with VASP.", "The gap in r²SCAN is usually too narrow, but the 4f levels that are left out, above all Pr's and Tb's, can really lie inside a wide gap, and make the real one narrower still."], "structure": {"cell": {"a": 7.13, "c": 6.357}, "sites": [["Nd", "3c", 0.5, 0, 0], ["P", "3d", 0.5, 0, 0.5], ["O", "12k", 0.137, 0.4464, 0.3152]], "relaxed_in": "r²SCAN", "starting_structure": "a calculated one from the Materials Project"}, "values": {"mean_charges_e": {"Nd": 2.36, "P": 3.88, "O": -1.56}, "mean_basin_volumes_Å3": {"Nd": 16.7, "P": 2.8, "O": 16.1}}, "ground_state": {"method": "r²SCAN", "program": "our DFT code", "energy_above_hull_meV_per_atom": 35, "magnetic_order_without_4f_moments": "none"}, "notes_on_the_results": {"notes": ["The basins leave out 10% of the cell, where the density is under 0.001 electrons per bohr³.", "The remaining notes are on the crystal's structure and ground state.", "The crystal lies 35 meV per atom above another structure of this formula, a measured one (COD 9001650) in space group P2_1/c."]}, "run_times": {"this_property": ["Our DFT code, r²SCAN single point with Bader charges (18 atoms, 162 k-points): 39 s on 4 vCPUs (AMD EPYC)."]}}